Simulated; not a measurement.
{"formula": "LaYAg", "space_group": "I4mm", "property": "Bader charges", "method": {"name": "r²SCAN, with Bader's analysis of the density", "program": "our DFT code", "known_error": "In our tests on over 100 crystals, our DFT code's and VASP's mean charges of an element differed by 0.01 e in the median, and by about 0.3 e at most, in perchlorates, where our DFT code's match a calculation with all the electrons."}, "notes": ["A Bader charge is not an oxidation state: in a salt it's usually smaller, and in an alloy it also counts how the atoms share the space.", "Our own script averages the atoms' charges, and gives any maximum of the density on a bond between two like atoms of a non-metal or metalloid to those atoms.", "Electrons between the atoms, as in an electride, count as an atom's unless the density has a maximum there.", "The remaining notes are on the crystal's structure and ground state.", "r²SCAN can give a metal moments that are too large, or that the real one lacks, and can choose the wrong order."], "values": {"mean_charges_e": {"La": 0.57, "Y": 1.04, "Ag": -1.61}, "mean_basin_volumes_Å3": {"La": 32.1, "Y": 23.1, "Ag": 32.6}}, "structure": {"cell": {"a": 3.714, "c": 12.732}, "sites": [["La", "2a", 0, 0, 0], ["Y", "2a", 0, 0, 0.2924], ["Ag", "2a", 0, 0, 0.666]], "relaxed_in": "r²SCAN", "starting_structure": "a calculated one from the Alexandria database"}, "ground_state": {"method": "r²SCAN", "program": "our DFT code", "energy_above_hull_meV_per_atom": 40, "magnetic_order": "ferromagnetic"}, "run_times": {"this_property": ["Our DFT code, r²SCAN single point with Bader charges (3 atoms, 2,700 k-points, spin-polarised): 14 min on 4 vCPUs (Intel Xeon)."]}}